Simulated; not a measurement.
{"material": "amorphous SiO₂/largely crystalline HfO₂ with an oxide layer of 50% Ba and 50% Mg, at 10.9×10¹⁴ cations/cm²", "family": "thinner and thicker dipole layers between amorphous silica and largely crystalline hafnia", "design": {"dopant": "Ba", "codopant": "Mg", "share": 50, "cations": 12}, "added_cations_1e14_per_cm2": {"Ba": 5.44, "Mg": 5.44}, "method": "Learned potentials made this structure. NEP89 quenched the two films, and PET-MAD relaxed them, and then, with every mass set to 25 u, melted the middle of the stack at 5000 K, held it at 3200 K for 4.5 ps, cooled it to 1400 K in 9 ps and then to 100 K, and relaxed it. r²SCAN at 500 eV (PAW, Γ point, dipole correction) then relaxed it for up to 12 steps, towards 0.12 eV/Å. Atoms tagged 0 stayed where the potentials put them, and those tagged 2 moved as one body. The undoped stacks' and crystalline oxides' values were calculated beforehand in the DFT code, with the same PAW files. A threshold shift is the vacuum step of a blank, which is the same stack with a layer of HfO₂, less this stack's. The blank's layer has as many cations as this one. What HSE06 adds to the blank is taken from a blank with eight. No cell was tested for whether bonds still join the silica to the hafnia.", "check_against_measurements": "At this dose the method failed its check. With La, Al and Y, mean shifts from the blank were 0.37 V off, where predicting no shift gives 0.29, though the three came out in the measured order. From the stack with no layer, which wasn't the check's zero, they were 0.20 V off. The measured values were interpolated or scaled from other doses, and the other elements and quantities are unchecked at this one. No measured shift was compared for Ba. Measured with Mg alone, in other stacks: −0.2 V (Ritzenthaler et al., ICICDT 2015) and −0.5 V (Sato et al., VLSI Symposium 2008), both at unknown doses.", "limits": "There is no silicon channel, gate metal or fixed charge, and the layer was put at the interface by hand. The potentials have no explicit long-range electrostatics. PET-MAD's energies favour large dipoles more than r²SCAN's do, so it probably exaggerates differences between layers. The slab's free faces can set its gap. The melt's height is fixed by an assumed volume for each oxide, which the added thickness mostly repeats.", "note": "This is one small glass. Its step scatters from glass to glass by 0.6 to 1.2 V, depending on the layer, so only the mean of many is a prediction. A state's shares are as the DFT code divides it among the atoms, and another division would give other shares.", "zero_of_the_shifts": "The blank only adds HfO₂ to HfO₂, which should shift nothing, yet its vacuum step lies 0.41 ± 0.05 V from that of the stack with no layer, for an unknown cause. So the zero of these shifts is unsure by about that much, and those from the blank were mostly more negative than the measured ones.", "threshold_shift_of_all_cells_V": {"mean": -1.386, "standard_error": 0.094, "cells": 127, "mean_from_the_stack_with_no_layer": -0.976}, "r2SCAN": {"vacuum_step_hafnia_less_silica_eV": 0.505, "slab_gap_eV": 3.63, "highest_filled_state_shares": {"O": 0.95, "Si": 0.0, "Hf": 0.05, "Ba": 0.0, "Mg": 0.0}, "lowest_empty_state_shares": {"O": 0.68, "Si": 0.22, "Hf": 0.0, "Ba": 0.06, "Mg": 0.04}, "threshold_shift_V": -2.315, "largest_force_left_eV_per_angstrom": 0.214, "dopants": {"Ba": {"effective_coordination_number": 4.89, "oxygen_bond_angstrom": 2.648, "share_of_its_oxygens_on_Si": 0.58, "share_of_its_oxygens_on_Hf": 0.33}, "Mg": {"effective_coordination_number": 3.91, "oxygen_bond_angstrom": 1.983, "share_of_its_oxygens_on_Si": 0.53, "share_of_its_oxygens_on_Hf": 0.42}}, "Si_O_Si_bridges": 43, "oxygens_on_one_Si": 11, "O_O_bonds": 0}, "structure_from_the_learned_potentials": {"cell_angstrom": [10.5, 10.5, 30.0], "elements": "O Si Si Si O O O Si O O O Si Si O Si O Si Si Si O Si O O Si O O O Si Si O O O O O Si O O Si O O Si O O O O Si O O Si O O O O Si O Si O O O Si Si O O Si O O O O O O O O Hf O O Hf O O O O Hf O O Hf Hf O Hf O O O Hf O Hf O O O O O Hf O Hf O O O Hf O O Hf O O Hf Hf O O Hf O O O O Hf Hf O O O O Hf O Hf O O Hf O O O Hf O O O Hf O Hf O O Hf Ba O Ba O Mg Mg Mg O Ba O O Mg Ba Mg O Ba O O Ba Mg O O O O", "tags": "111000111110010001101110010110011100010110000011001010110000011100100001212122111212211222111112212121112212111121222211221111222212112222221121111111111111111111111111", "positions_angstrom": [[1.034, 5.34, 12.275], [4.535, 3.945, 11.484], [6.388, 7.352, 9.14], [1.159, 3.825, 5.955], [6.919, 7.622, 5.97], [6.469, 1.469, 6.192], [9.99, 4.07, 9.835], [8.936, 3.385, 10.92], [4.599, 9.447, 14.851], [8.003, 10.0, 10.89], [5.379, 8.338, 9.871], [8.874, 3.632, 6.28], [10.361, 4.846, 8.456], [7.14, 9.88, 15.259], [3.841, 4.795, 5.759], [1.033, 4.197, 7.542], [7.846, 0.888, 6.869], [7.42, 0.723, 10.019], [4.691, 9.801, 9.898], [4.77, 3.497, 5.36], [7.037, 5.81, 11.671], [0.123, 0.723, 10.637], [10.214, 0.849, 13.575], [8.081, 8.376, 6.854], [1.217, 0.791, 8.192], [8.062, 4.571, 11.598], [1.856, 8.238, 7.372], [0.825, 6.932, 12.618], [0.786, 10.366, 9.452], [8.982, 2.022, 6.574], [10.392, 9.069, 8.824], [5.245, 2.673, 12.051], [1.854, 9.376, 10.144], [7.178, 6.824, 12.865], [2.26, 1.358, 7.089], [3.602, 4.779, 7.358], [3.718, 9.927, 8.582], [5.876, 9.013, 15.796], [2.317, 4.683, 5.166], [7.874, 2.239, 10.414], [1.767, 3.957, 12.857], [7.567, 8.204, 8.414], [1.594, 2.268, 5.94], [10.159, 4.002, 5.329], [4.715, 6.122, 5.437], [6.066, 3.047, 6.243], [5.484, 5.308, 11.551], [5.759, 0.507, 10.056], [0.318, 7.854, 7.848], [0.245, 6.421, 8.621], [1.745, 10.481, 12.525], [8.157, 9.908, 6.313], [1.678, 2.49, 12.112], [4.162, 3.597, 8.3], [9.77, 2.718, 12.1], [2.399, 9.33, 11.658], [7.372, 3.883, 5.718], [3.384, 2.216, 7.901], [7.768, 0.681, 8.455], [3.17, 9.232, 7.206], [5.41, 7.195, 6.447], [4.05, 3.89, 9.891], [7.34, 6.618, 10.221], [0.565, 1.226, 12.218], [5.585, 6.609, 7.962], [2.811, 0.039, 6.312], [3.985, 9.719, 11.391], [9.612, 7.793, 6.727], [8.996, 4.578, 7.603], [4.389, 8.449, 6.515], [5.712, 3.369, 7.815], [2.258, 7.811, 12.249], [4.264, 0.085, 24.405], [9.625, 5.327, 20.859], [5.736, 0.086, 23.02], [3.147, 10.445, 20.703], [2.971, 8.843, 24.777], [8.256, 7.084, 22.826], [5.415, 9.102, 17.389], [7.108, 8.853, 21.163], [0.702, 1.745, 19.24], [8.259, 3.585, 22.827], [4.746, 0.385, 19.551], [4.264, 3.586, 24.408], [6.848, 5.338, 23.312], [4.324, 5.452, 20.989], [0.556, 5.368, 19.306], [5.731, 7.087, 23.018], [0.165, 1.835, 24.828], [0.164, 8.837, 24.83], [6.161, 1.86, 19.172], [5.017, 5.119, 17.71], [8.619, 3.556, 20.702], [7.182, 1.838, 21.086], [1.786, 5.363, 21.156], [3.01, 0.087, 22.819], [5.412, 8.834, 24.833], [1.829, 8.826, 21.12], [9.516, 3.585, 24.408], [7.299, 0.001, 19.13], [1.597, 5.34, 23.306], [2.246, 4.003, 18.987], [6.519, 2.055, 17.285], [7.297, 3.811, 19.18], [1.601, 1.838, 23.305], [0.48, 7.089, 23.015], [9.816, 7.004, 18.992], [6.851, 1.836, 23.313], [2.149, 1.863, 20.952], [9.753, 1.794, 20.895], [5.837, 8.927, 19.516], [8.482, 7.057, 20.64], [5.736, 3.587, 23.021], [7.116, 5.345, 21.236], [1.6, 8.838, 23.304], [0.485, 0.087, 23.014], [0.162, 5.337, 24.831], [5.409, 5.337, 24.834], [0.705, 8.693, 17.1], [3.154, 3.763, 20.727], [9.514, 7.086, 24.408], [8.262, 0.08, 22.827], [4.387, 8.846, 20.995], [9.627, 8.796, 20.748], [10.082, 3.515, 19.094], [8.603, 0.071, 20.687], [3.008, 3.588, 22.824], [9.518, 0.084, 24.407], [8.222, 5.338, 24.781], [8.225, 1.838, 24.782], [0.538, 8.711, 19.121], [2.968, 5.342, 24.777], [4.577, 7.23, 19.165], [4.84, 3.242, 19.859], [6.849, 8.836, 23.311], [3.004, 7.096, 22.822], [0.483, 3.588, 23.015], [2.972, 1.839, 24.776], [4.261, 7.088, 24.406], [5.412, 1.836, 24.834], [3.187, 7.155, 20.696], [2.003, 10.404, 19.067], [8.222, 8.836, 24.784], [5.782, 5.326, 19.601], [7.366, 4.483, 16.624], [6.135, 7.389, 15.675], [4.388, 6.819, 13.832], [1.889, 7.052, 19.15], [8.95, 8.35, 10.368], [0.504, 3.565, 16.368], [4.841, 7.057, 17.19], [1.0, 1.881, 17.28], [2.57, 10.342, 16.505], [10.147, 7.624, 11.734], [3.338, 4.401, 12.557], [9.89, 2.738, 14.027], [8.69, 0.777, 16.778], [1.227, 6.994, 16.143], [9.972, 0.126, 19.019], [8.883, 8.571, 13.889], [0.597, 7.169, 14.205], [7.03, 7.052, 19.217], [5.701, 0.621, 13.141], [2.968, 5.181, 17.487], [1.201, 3.698, 14.354], [0.902, 5.301, 17.174], [9.201, 3.123, 15.719], [3.186, 6.689, 16.189]]}, "structure_after_r2SCAN": {"cell_angstrom": [10.5, 10.5, 30.0], "elements": "O Si Si Si O O O Si O O O Si Si O Si O Si Si Si O Si O O Si O O O Si Si O O O O O Si O O Si O O Si O O O O Si O O Si O O O O Si O Si O O O Si Si O O Si O O O O O O O O Hf O O Hf O O O O Hf O O Hf Hf O Hf O O O Hf O Hf O O O O O Hf O Hf O O O Hf O O Hf O O Hf Hf O O Hf O O O O Hf Hf O O O O Hf O Hf O O Hf O O O Hf O O O Hf O Hf O O Hf Ba O Ba O Mg Mg Mg O Ba O O Mg Ba Mg O Ba O O Ba Mg O O O O", "tags": "111000111110010001101110010110011100010110000011001010110000011100100001212122111212211222111112212121112212111121222211221111222212112222221121111111111111111111111111", "positions_angstrom": [[0.985, 5.65, 12.051], [4.514, 4.119, 11.41], [6.386, 7.374, 9.152], [1.159, 3.825, 5.955], [6.919, 7.622, 5.97], [6.469, 1.469, 6.192], [10.008, 4.042, 9.814], [8.891, 3.403, 10.846], [4.575, 9.812, 14.454], [7.845, 10.164, 10.922], [5.404, 8.411, 9.843], [8.874, 3.632, 6.28], [10.361, 4.846, 8.456], [7.164, 10.089, 14.935], [3.841, 4.795, 5.759], [1.033, 4.197, 7.542], [7.846, 0.888, 6.869], [7.325, 0.833, 9.969], [4.685, 9.855, 9.88], [4.77, 3.497, 5.36], [6.997, 5.806, 11.618], [0.079, 0.8, 10.624], [10.592, 1.253, 13.712], [8.081, 8.376, 6.854], [1.217, 0.791, 8.192], [8.057, 4.618, 11.486], [1.856, 8.238, 7.372], [0.696, 7.184, 12.574], [0.733, 10.409, 9.455], [8.982, 2.022, 6.574], [10.392, 9.069, 8.824], [5.286, 2.996, 12.176], [1.849, 9.49, 10.134], [7.018, 6.53, 13.01], [2.26, 1.358, 7.089], [3.602, 4.779, 7.358], [3.718, 9.927, 8.582], [5.789, 9.388, 15.463], [2.317, 4.683, 5.166], [7.761, 2.358, 10.3], [1.731, 4.293, 12.66], [7.567, 8.204, 8.414], [1.594, 2.268, 5.94], [10.159, 4.002, 5.329], [4.715, 6.122, 5.437], [6.066, 3.047, 6.243], [5.466, 5.451, 11.188], [5.668, 0.642, 9.951], [0.318, 7.854, 7.848], [0.245, 6.421, 8.621], [1.89, 10.857, 12.39], [8.157, 9.908, 6.313], [1.571, 2.85, 11.87], [4.162, 3.597, 8.3], [9.633, 2.664, 12.047], [2.398, 9.565, 11.639], [7.372, 3.883, 5.718], [3.384, 2.216, 7.901], [7.768, 0.681, 8.455], [3.17, 9.232, 7.206], [5.41, 7.195, 6.447], [3.995, 3.845, 9.87], [7.375, 6.807, 10.318], [0.591, 1.502, 12.159], [5.585, 6.609, 7.962], [2.811, 0.039, 6.312], [4.011, 9.77, 11.369], [9.612, 7.793, 6.727], [8.996, 4.578, 7.603], [4.389, 8.449, 6.515], [5.712, 3.369, 7.815], [2.107, 8.108, 12.277], [4.272, 0.593, 23.897], [9.604, 5.824, 20.381], [5.745, 0.594, 22.512], [3.124, 10.952, 20.198], [2.98, 9.351, 24.269], [8.265, 7.592, 22.318], [5.336, 9.543, 17.009], [7.118, 9.362, 20.667], [0.701, 2.276, 18.802], [8.268, 4.093, 22.319], [4.762, 0.869, 19.135], [4.273, 4.094, 23.9], [6.857, 5.846, 22.803], [4.326, 5.913, 20.475], [0.544, 5.908, 18.896], [5.74, 7.595, 22.51], [0.174, 2.343, 24.32], [0.173, 9.345, 24.322], [6.12, 2.315, 18.664], [4.88, 5.512, 17.271], [8.557, 4.078, 20.145], [7.184, 2.346, 20.563], [1.8, 5.872, 20.639], [3.019, 0.595, 22.311], [5.42, 9.342, 24.325], [1.815, 9.334, 20.591], [9.524, 4.093, 23.9], [7.3, 0.495, 18.627], [1.606, 5.848, 22.798], [2.156, 4.326, 18.526], [6.257, 2.328, 16.714], [7.241, 4.242, 18.564], [1.61, 2.346, 22.796], [0.489, 7.597, 22.507], [9.832, 7.547, 18.548], [6.86, 2.344, 22.805], [2.132, 2.351, 20.509], [9.75, 2.356, 20.369], [5.815, 9.416, 19.068], [8.479, 7.58, 20.145], [5.744, 4.095, 22.513], [7.119, 5.789, 20.699], [1.609, 9.346, 22.795], [0.494, 0.596, 22.506], [0.171, 5.845, 24.322], [5.418, 5.845, 24.326], [0.588, 9.234, 16.641], [3.16, 4.234, 20.242], [9.522, 7.594, 23.899], [8.271, 0.588, 22.319], [4.354, 9.333, 20.508], [9.626, 9.319, 20.289], [10.018, 4.065, 18.523], [8.594, 0.594, 20.2], [3.017, 4.096, 22.315], [9.527, 0.592, 23.899], [8.231, 5.846, 24.273], [8.234, 2.346, 24.274], [0.544, 9.274, 18.698], [2.977, 5.85, 24.269], [4.619, 7.675, 18.742], [4.822, 3.682, 19.387], [6.858, 9.344, 22.803], [3.013, 7.604, 22.313], [0.492, 4.096, 22.507], [2.981, 2.347, 24.268], [4.27, 7.596, 23.898], [5.421, 2.344, 24.325], [3.191, 7.633, 20.198], [1.987, 10.979, 18.55], [8.231, 9.344, 24.276], [5.791, 5.792, 19.095], [6.682, 4.522, 15.73], [6.038, 7.754, 15.368], [4.306, 7.143, 13.529], [1.908, 7.576, 18.624], [8.814, 8.535, 10.474], [0.045, 4.118, 16.4], [4.686, 7.473, 16.826], [0.759, 2.341, 16.81], [2.128, 11.029, 15.658], [9.943, 7.845, 11.816], [3.31, 4.701, 12.371], [10.013, 3.105, 13.934], [8.684, 1.139, 16.368], [1.277, 7.495, 15.96], [9.958, 0.63, 18.579], [8.58, 7.928, 14.527], [0.517, 7.282, 14.154], [7.047, 7.545, 18.721], [5.962, 0.794, 12.92], [2.874, 5.429, 16.963], [1.224, 4.072, 14.163], [0.845, 5.808, 16.826], [8.952, 3.648, 15.373], [3.148, 7.007, 15.744]]}, "run_times": ["melt and quench of 2 cells with the learned potential PET-MAD, 64 runs (168 atoms): 2,081 to 5,093 s each on 4 vCPUs (AMD EPYC, Intel Xeon).", "r²SCAN relaxation, 127 runs (168 atoms): 87 to 958 s each on 16 vCPUs (AMD EPYC, Intel Xeon).", "HSE06 single point, 4 runs (168 atoms): 447 to 773 s each on 16 vCPUs (AMD EPYC, Intel Xeon)."]}